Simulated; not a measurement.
{"material": "amorphous Zr₇₄Mo₂₆", "family": "amorphous metals", "design": {"base": "Zr", "second": "Mo", "second_percent": 26, "third": null, "third_percent": 0, "fourth": null, "fourth_percent": 0}, "nominal_atomic_percent": {"Mo": 26.0, "Zr": 74.0}, "method": "One cell of this glass, which learned potentials quenched from the melt and DFT then relaxed. One cell's values scatter about the glass's. So fast a quench leaves more disorder than a real glass has, and the composition may really crystallise or unmix. VASP then calculated the cells in r²SCAN at one k-point, without spin. A cell counts as relaxed if no force is over 0.15 eV/Å. For the moduli, our DFT code relaxed the atoms of this cell further, to a tolerance of 0.01 eV/Å, in r²SCAN at one k-point, at VASP's volume and with spin treated as in VASP. No atom moved by more than 0.05 Å. Our DFT code then relaxed the atoms again under each of six strains, at ±1%. A cell gives no moduli if an atom then moves by over 0.15 Å. One k-point is coarse for a metal, so a finer mesh could move the moduli either way. The moduli are Voigt's averages, an upper bound. Neighbours are counted within the mean of their solid-angle shells, and their means are over the atoms. The mean bond length averages each kind of bond's median. The formation energy is from the elements' crystals and molecules, whose runs had their own cutoff and k-meshes, with no correction.", "check_against_measurements": {"summary": "Against measurements on amorphous metals, this method's mean error, and its root-mean-square error in a change, were: density 3% high and 9% (31 cases); Young's modulus 9% low and 17% (58 cases, and 2 with no value). Over amorphous materials of all sorts, they were 1% high and 2% for 50 bond lengths, and 1% high and 13% for 53 coordination numbers. No formation energy or thermal conductivity was compared. Magnetisations were compared almost only for alloys rich in Fe, Co and Ni. The spins start parallel, so a dilute alloy can keep a moment here and really be no ferromagnet, as Co₄₅Y₅₅ did, with 0.12 T. Moduli for which DFT relaxed the atoms under strain, as here, weren't compared with measurements. In those that were, a learned potential proposed how the atoms shift, which relaxes them less fully, and so gives stiffer values. So this record's method is probably further below measured moduli, on average, than that comparison shows.", "properties": {"density": {"bar": "missed, with an error in a change of 9%, against a bar of 5.5% and 80% for predicting no change", "least_change_taken_as_resolved": "10%"}, "Young's modulus": {"bar": "unchecked", "least_change_taken_as_resolved": "22%"}}}, "atoms_in_the_cell": {"Mo": 26, "Zr": 74}, "density_g_per_cm3": 7.24, "youngs_modulus_gpa": 63.756, "mean_coordination": 12.6, "mean_bond_length_angstrom": 3.124, "formation_energy_ev_per_atom": 0.138, "bulk_modulus_gpa": 109.08, "shear_modulus_gpa": 22.728, "failures": [], "structure_from_the_learned_potential": {"cubic_cell_side_angstrom": 12.866, "positions_angstrom": {"Mo": [[1.573, 7.636, 9.167], [0.096, 10.171, 2.775], [6.474, 3.418, 9.883], [0.247, 0.667, 6.339], [7.438, 4.245, 5.564], [6.874, 8.969, 10.811], [9.819, 8.431, 6.282], [9.417, 5.372, 9.858], [2.751, 1.837, 2.823], [4.888, 0.48, 6.954], [4.237, 6.825, 7.762], [10.401, 10.581, 1.982], [6.528, 12.059, 4.406], [11.478, 12.537, 0.77], [3.31, 11.888, 11.804], [4.655, 7.896, 5.458], [6.584, 0.977, 8.611], [9.581, 5.605, 1.722], [10.998, 3.492, 9.651], [2.557, 9.983, 3.433], [1.378, 2.901, 8.686], [4.094, 6.016, 12.467], [5.006, 3.593, 11.906], [11.103, 7.606, 0.958], [12.327, 5.88, 5.378], [0.105, 10.765, 8.453]], "Zr": [[8.966, 6.82, 12.018], [3.312, 5.098, 9.85], [10.474, 0.603, 6.264], [3.042, 9.398, 0.606], [3.791, 6.823, 2.332], [7.504, 11.518, 7.014], [6.548, 6.45, 3.609], [1.116, 3.277, 11.169], [1.789, 7.733, 4.836], [3.422, 1.525, 0.139], [9.305, 9.739, 12.421], [10.153, 2.63, 1.543], [2.032, 4.612, 0.767], [4.804, 11.45, 9.359], [12.779, 5.52, 9.365], [5.207, 3.563, 7.552], [5.049, 1.766, 4.398], [10.474, 10.733, 7.887], [11.556, 8.247, 10.454], [8.646, 3.367, 7.941], [12.406, 8.116, 7.265], [0.378, 2.153, 1.187], [7.543, 11.047, 2.06], [1.315, 7.02, 11.803], [6.808, 5.171, 0.68], [7.611, 3.528, 3.115], [12.278, 3.433, 6.964], [8.537, 3.401, 11.718], [2.639, 9.283, 7.478], [5.25, 9.298, 3.029], [0.213, 2.51, 4.209], [8.84, 8.195, 8.997], [6.357, 6.158, 10.303], [2.591, 2.434, 6.326], [8.627, 8.258, 2.285], [7.074, 6.231, 7.088], [8.872, 0.044, 12.79], [6.071, 8.016, 0.298], [8.84, 0.501, 3.253], [4.05, 8.317, 10.5], [7.531, 1.482, 5.947], [9.742, 10.816, 4.646], [4.563, 5.055, 5.136], [4.371, 12.094, 2.374], [1.612, 10.129, 10.469], [9.136, 0.92, 9.517], [11.206, 11.538, 10.817], [7.302, 9.034, 5.181], [5.683, 10.995, 12.462], [0.844, 7.449, 1.915], [0.121, 10.689, 5.635], [1.982, 4.708, 3.838], [9.355, 6.146, 4.539], [3.724, 1.74, 9.76], [10.281, 5.804, 7.359], [12.614, 9.817, 0.057], [2.226, 12.472, 7.957], [11.446, 8.165, 3.919], [5.931, 8.886, 8.059], [11.911, 12.842, 3.44], [2.236, 12.732, 4.579], [11.962, 5.042, 2.701], [12.189, 0.877, 8.888], [10.144, 3.201, 4.687], [4.573, 3.874, 2.087], [1.953, 5.549, 7.012], [6.49, 1.504, 1.374], [1.525, 12.145, 1.373], [6.179, 0.902, 11.349], [7.897, 11.249, 10.043], [4.531, 10.815, 5.692], [11.242, 1.73, 11.747], [11.542, 4.991, 12.358], [1.098, 0.184, 11.183]]}}, "structure_relaxed_by_dft": {"cubic_cell_side_angstrom": 12.847, "positions_angstrom": {"Mo": [[1.564, 7.7, 8.967], [0.189, 10.142, 2.763], [6.509, 3.385, 9.811], [0.18, 0.764, 6.253], [7.287, 4.201, 5.441], [6.749, 8.924, 10.891], [9.824, 8.353, 6.234], [9.322, 5.416, 9.792], [2.751, 1.886, 2.918], [4.848, 0.445, 6.99], [4.117, 6.887, 7.725], [10.472, 10.58, 1.9], [6.815, 11.915, 4.467], [11.507, 12.618, 0.691], [3.244, 11.995, 11.687], [4.673, 7.954, 5.438], [6.56, 0.949, 8.59], [9.468, 5.742, 1.709], [10.961, 3.494, 9.75], [2.711, 9.931, 3.394], [1.378, 2.682, 8.772], [3.981, 6.101, 12.405], [4.93, 3.574, 11.848], [11.088, 7.576, 0.934], [12.134, 5.709, 5.367], [0.063, 10.757, 8.37]], "Zr": [[8.958, 6.722, 12.017], [3.36, 5.095, 9.761], [10.35, 0.404, 6.154], [3.117, 9.346, 0.545], [3.811, 6.876, 2.38], [7.521, 11.39, 7.139], [6.545, 6.357, 3.586], [1.253, 3.391, 11.209], [1.915, 7.813, 4.993], [3.534, 1.494, 0.236], [9.252, 9.673, 12.344], [10.209, 2.671, 1.473], [2.12, 4.588, 0.833], [4.775, 11.42, 9.433], [12.749, 5.559, 9.33], [5.208, 3.466, 7.495], [5.106, 1.65, 4.428], [10.402, 10.581, 7.907], [11.521, 8.203, 10.418], [8.66, 3.352, 7.865], [12.368, 8.109, 7.198], [0.409, 2.161, 1.123], [7.617, 11.146, 1.935], [1.305, 6.989, 11.689], [6.617, 5.044, 0.661], [7.722, 3.542, 3.035], [12.178, 3.398, 7.025], [8.503, 3.4, 11.714], [2.67, 9.577, 7.419], [5.396, 9.302, 2.962], [0.291, 2.554, 4.174], [8.738, 8.142, 8.978], [6.331, 6.146, 10.319], [2.578, 2.439, 6.286], [8.672, 8.411, 2.397], [6.937, 6.142, 7.136], [8.892, 0.137, 12.728], [6.168, 7.962, 0.34], [8.87, 0.571, 3.254], [3.97, 8.272, 10.466], [7.532, 1.465, 5.98], [9.698, 10.715, 4.628], [4.407, 5.139, 5.226], [4.38, 12.033, 2.436], [1.571, 10.104, 10.404], [9.053, 0.932, 9.545], [11.182, 11.486, 10.821], [7.294, 8.884, 5.317], [5.648, 11.007, 12.493], [0.931, 7.454, 1.84], [12.841, 10.728, 5.614], [1.815, 4.965, 3.816], [9.316, 6.117, 4.518], [3.753, 1.729, 9.843], [10.219, 5.804, 7.364], [12.679, 9.813, 0.031], [2.192, 12.596, 8.041], [11.563, 8.106, 3.916], [5.895, 8.889, 8.151], [11.86, 12.778, 3.398], [2.189, 12.62, 4.612], [11.86, 5.028, 2.638], [12.028, 0.775, 8.787], [10.177, 3.106, 4.728], [4.601, 3.878, 2.33], [1.828, 5.408, 6.972], [6.523, 1.555, 1.4], [1.534, 12.108, 1.379], [6.219, 0.884, 11.381], [7.824, 11.156, 10.093], [4.667, 10.804, 5.595], [11.287, 1.775, 11.638], [11.585, 5.035, 12.302], [1.014, 0.263, 11.163]]}}, "run_times": ["tight r²SCAN relaxation in our DFT code, 6 runs (100 atoms): 33 to 126 s each on 16 vCPUs (AMD EPYC).", "r²SCAN relaxations in our DFT code at a strain of each sign, 31 runs (100 atoms): 78 to 238 s each on 16 vCPUs (AMD EPYC, Intel Xeon)."]}